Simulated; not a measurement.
{"subject": "A step of wet etching: the Si–C bond of Si(CH₃)₂(OH)–CH₃, attacked in water by H₃O⁺ (hydrolysis), with 3 further water molecules", "context": "The cluster is a free molecule that stands for one site of a low-k organosilicate, with no lattice to hold it. The etchant is met in acid baths. Clusters and etchants are crossed systematically, so this needn't be a workable etch, and one step's rate isn't a film's etch rate.", "cluster_smiles": "C[Si:1](C)(O)[CH3:2]", "etchant_smiles": "[OH3+:3]", "numbered_atoms": "1 is the centre, 2 leaves it, and 3 or an atom like it attacks. Protons on N, O, S and halogens are free to move, so the names are of the starting forms.", "total_charge": 1, "method": {"search": "A learned potential (OrbMol-v2), with a correction for the solvent that we fitted to DFT, searched at random for the complexes, intermediates and saddles, with protons passing directly or by way of the other molecules. It kept only paths on which the named etchant breaks the named bond, though a water may bind the centre too, and which leave the cluster's other bonds whole. So an attack by another of the molecules, on another bond or on a capping group may be faster. Most of that search ran on a quicker network that we taught to copy the potential, which then refined the lowest. All structures are closed shells, so no path by way of radicals, or of the solid's own electrons and holes, was searched.", "structures_and_vibrations": "B3LYP-D4 in PySCF, in a C-PCM continuum of water with SMD's radii (but at least 2 Å for metals), then converged the lowest candidates, followed each saddle downhill to both its ends by relaxations in short steps, and gave the vibrations, by differences of its forces. Its basis is def2-SVP on H to F, and def2-TZVP on heavier atoms without the main groups' f functions, with diffuse functions on N, chalcogens and halogens. Every structure, vibration and energy here is from DFT or beyond. ", "energies": "Final energies are single points by PySCF, in the def2-TZVPD basis with density fitting, in SMD's continuum of water at 25 °C, with SMD18's radii for Br and I and at least 2 Å for each metal. Elements past Kr have def2's scalar-relativistic core potentials, and there is no other relativity, no spin–orbit coupling and no counterpoise correction. The second continuum is C-PCM, with 1.2 times the van der Waals radii (1.32 Å for H, and at least 2.4 Å for metals) and no surface tensions. The values in a vacuum are on the same structures. There most ions with two or more negative charges don't bind their last electrons, which only the basis holds in. CCSD(T) is a composite estimate of its basis limit in a vacuum, with ωB97M-V's solvation energy added: Hartree–Fock in quadruple zeta, MP2's correlation extrapolated from triple and quadruple zeta (both by PySCF), and Psi4's DLPNO-CCSD(T) less its local MP2 in triple zeta, with its normal cut-offs, but for a tight one on pairs and looser ones on triples. The bases are jun-cc-pV(n+d)Z for H, B to F and Al to Cl, cc-pwCVnZ for the d block, and aug-cc-pwCVnZ less its highest diffuse shell for the heavier p block, with core potentials from Cu on. The d block's outer cores and the heavier p block's d shells are correlated, and other cores are frozen. On 14 small reactions of ours, the local approximation was 0.014 eV (0.6% of their mean size) from canonical CCSD(T) on average, and at most 0.04 eV (3%), and bound every complex a little too weakly.", "charges_and_bond_orders": "Charges, Wiberg's bond orders (both in intrinsic atomic orbitals) and frontier levels are ωB97M-V's in SMD. Atoms are numbered by their lines in that point's own structure, and angles are in degrees.", "free_energies": "A free energy adds to each method's energy the zero-point and thermal terms of a rigid rotor and harmonic oscillator, with Grimme's free-rotor entropy for soft modes, at 1 mol/L. Each state is the lowest arrangement that was found for it, with no symmetry number or entropy of conformers, so values are for one bond. Changes of conformer and of hydrogen bonds, the moves of protons away from an intermediate's centre or within the reactants' and products' complexes, and a metal's uptake of water are all taken to be fast.", "barriers_and_rates": "The barrier is the largest rise in free energy along the path, from the separate reactants, their complex, or any intermediate that is reached before that rise's top. B3LYP-D4, with estimated thermal terms, judges which minima off the path are so reached. But where such a minimum seemed deep enough to raise the barrier, and its way in lay within about 30 kJ/mol of that top, ωB97M-V at 25 °C settles it for all methods. Every method's barrier is along the path that is lowest by ωB97M-V, which needn't be its own lowest. Rates are Eyring's, with no tunnelling or recrossing. The continuum is that of pure water at 25 °C at every temperature, which is a rough stand-in for a hot or concentrated bath, and its own entropy is counted in the energy. Bringing molecules together costs a gas's entropy here, so a barrier from the separate reactants probably grows too fast with temperature, by roughly 15 kJ/mol in 100 K, and these rates give no reliable activation energy."}, "known_errors": "These calculations missed their check against measurements, in every method. On 31 measured rates of molecules in water, ωB97M-V's barriers are 13 kJ/mol (17%) off on average, which is over a hundredfold in rate. It orders 49 of 53 clearly different pairs of molecules' rates rightly, but its differences are about as far off as the measured ones are large. Against 19 etch rates of Si, Ge and their compounds, each taken as one site's barrier, it's 27 kJ/mol (30%) off, and orders only 16 of 21 clear pairs rightly, so it doesn't predict selectivities. Its 22 activation energies are 30 kJ/mol (51%) too low on average. No molecule tested an oxidation, fluoride's attack on Si, or any bond of Si or Ge but Si–O, and nothing tested HfO₂, ZrO₂, a low-k film or any III–V compound but AlN. H₃O⁺ has to stay beside the bond, and one of its own few waters attacks, so its barrier is probably higher than in a bath. Water's own path also runs in such a bath, so a barrier above water's doesn't mean that this etchant slows the step. In our own tests, three new searches in place of the one, with an earlier and less thorough way of following them up, moved 102 barriers by 4 kJ/mol (6%) on average, 13 of them by over 10, and by at most 26. Converging and vibrating the structures again in a triple-zeta basis on every atom moved 21 smaller cases' barriers by 1.2 kJ/mol (1.4%) on average, and by at most 4. The forces leave out the grid's response. Adding it, on a finer grid, moved 34 structures' free energies by 0.3 kJ/mol on average (0.4% of a typical barrier), and by at most 3.", "separate_reactants": {"about": "The zero of every level is the cluster alone at 1 mol/L, and the etchant together with its waters at 1 mol/L, each in the continuum.", "cluster": {"centre": "Si2", "centre's_charge": 1.61, "centre's_neighbours": [{"atoms": "Si2–C4", "group": "CH₃, which leaves", "length_ang": 1.867, "bond_order": 0.82, "charge": -0.92}, {"atoms": "Si2–C1", "group": "CH₃", "length_ang": 1.867, "bond_order": 0.82, "charge": -0.92, "angle_from_the_leaving_atom": 110}, {"atoms": "Si2–C3", "group": "CH₃", "length_ang": 1.862, "bond_order": 0.84, "charge": -0.91, "angle_from_the_leaving_atom": 112}, {"atoms": "Si2–O5", "group": "OH", "length_ang": 1.684, "bond_order": 0.73, "charge": -0.92, "hydrogen_bonds_accepted": 0, "angle_from_the_leaving_atom": 109}], "highest_filled_eV": -10.185, "lowest_empty_eV": 0.965}, "etchant_with_its_waters": {"molecules": "H₃O⁺ + 3 H₂O", "highest_filled_eV": -12.24, "imaginary_modes_counted_as_real_per_cm": ["30i"]}}, "mechanism": "dissociative: the bond breaks before the new group binds", "lowest_path_found": [{"point": "the reactants' complex", "molecules": "SiC₃H₁₀O + H₃O⁺ + 3 H₂O", "free_energy_at_25_C_kJ_per_mol": {"ωB97M-V": 29.7, "PBE0-D3(BJ)": 23.4, "r²SCAN-D4": 24.5, "LC-ωPBE-D3(BJ)": 29.5, "CCSD(T)": 32.3, "ωB97M-V in C-PCM": 29.4}, "energy_without_thermal_terms_by_ωB97M-V_kJ_per_mol": -34.9, "centre": "Si2", "centre's_charge": 1.6, "centre's_neighbours": [{"atoms": "Si2–C5", "group": "CH₃, which leaves", "length_ang": 1.859, "bond_order": 0.85, "charge": -0.9}, {"atoms": "Si2–C1", "group": "CH₃", "length_ang": 1.862, "bond_order": 0.84, "charge": -0.91, "angle_from_the_leaving_atom": 113}, {"atoms": "Si2–C3", "group": "CH₃", "length_ang": 1.863, "bond_order": 0.83, "charge": -0.92, "angle_from_the_leaving_atom": 112}, {"atoms": "Si2–O4", "group": "OH", "length_ang": 1.704, "bond_order": 0.68, "charge": -0.85, "hydrogen_bonds_accepted": 1, "angle_from_the_leaving_atom": 104}]}, {"point": "saddle 1", "what": "Between the two ends of its descents, Si2–C5 breaks, H23 moves from O8 to O9 and H27 moves from O9 to C5.", "unstable_mode_per_cm": "898i", "that_mode_mostly_changes": ["O9–H27", "C5–H27"], "free_energy_at_25_C_kJ_per_mol": {"ωB97M-V": 159.4, "PBE0-D3(BJ)": 151.2, "r²SCAN-D4": 144.7, "LC-ωPBE-D3(BJ)": 160.1, "CCSD(T)": 169.7, "ωB97M-V in C-PCM": 159.0}, "energy_without_thermal_terms_by_ωB97M-V_kJ_per_mol": 103.5, "centre": "Si2", "centre's_charge": 1.65, "centre's_neighbours": [{"atoms": "Si2–C5", "group": "CH₄, which leaves", "length_ang": 2.019, "bond_order": 0.48, "charge": -0.89}, {"atoms": "Si2–C1", "group": "CH₃", "length_ang": 1.843, "bond_order": 0.88, "charge": -0.9, "angle_from_the_leaving_atom": 101}, {"atoms": "Si2–C3", "group": "CH₃", "length_ang": 1.844, "bond_order": 0.87, "charge": -0.91, "angle_from_the_leaving_atom": 108}, {"atoms": "Si2–O4", "group": "OH", "length_ang": 1.646, "bond_order": 0.8, "charge": -0.87, "hydrogen_bonds_accepted": 1, "angle_from_the_leaving_atom": 109}], "other_changing_bonds": [{"atoms": "C5–H27", "length_ang": 1.279, "bond_order": 0.51}, {"atoms": "O9–H27", "length_ang": 1.432, "bond_order": 0.25}]}, {"point": "intermediate 1", "what": "an intermediate with the bond broken and nothing in its place", "molecules": "SiC₂H₇O⁺ + CH₄ + 4 H₂O", "free_energy_at_25_C_kJ_per_mol": {"ωB97M-V": 113.4, "PBE0-D3(BJ)": 115.0, "r²SCAN-D4": 109.5, "LC-ωPBE-D3(BJ)": 124.6, "CCSD(T)": 121.6, "ωB97M-V in C-PCM": 109.7}, "energy_without_thermal_terms_by_ωB97M-V_kJ_per_mol": 66.8, "centre": "Si2", "centre's_charge": 1.73, "centre's_neighbours": [{"atoms": "Si2–C5", "group": "CH₄, which leaves", "length_ang": 2.838, "bond_order": 0.07, "charge": -0.66}, {"atoms": "Si2–C1", "group": "CH₃", "length_ang": 1.824, "bond_order": 0.91, "charge": -0.92, "angle_from_the_leaving_atom": 95}, {"atoms": "Si2–C3", "group": "CH₃", "length_ang": 1.822, "bond_order": 0.93, "charge": -0.91, "angle_from_the_leaving_atom": 98}, {"atoms": "Si2–O4", "group": "OH", "length_ang": 1.58, "bond_order": 1.05, "charge": -0.88, "hydrogen_bonds_accepted": 0, "angle_from_the_leaving_atom": 89}]}, {"point": "saddle 2", "what": "Between the two ends of its descents, H16 moves from O4 to O6.", "unstable_mode_per_cm": "467i", "that_mode_mostly_changes": ["O6–H16", "O4–H16"], "free_energy_at_25_C_kJ_per_mol": {"ωB97M-V": 111.2, "PBE0-D3(BJ)": 110.4, "r²SCAN-D4": 102.9, "LC-ωPBE-D3(BJ)": 121.3, "CCSD(T)": 119.4, "ωB97M-V in C-PCM": 109.5}, "energy_without_thermal_terms_by_ωB97M-V_kJ_per_mol": 72.0, "note": "By ωB97M-V, with the thermal terms, it lies under a neighbouring minimum, and so is no barrier from that side.", "centre": "Si2", "centre's_charge": 1.71, "centre's_neighbours": [{"atoms": "Si2–C5", "group": "CH₄, which leaves", "length_ang": 3.009, "bond_order": 0.04, "charge": -0.68}, {"atoms": "Si2–C1", "group": "CH₃", "length_ang": 1.829, "bond_order": 0.89, "charge": -0.93, "angle_from_the_leaving_atom": 92}, {"atoms": "Si2–C3", "group": "CH₃", "length_ang": 1.827, "bond_order": 0.91, "charge": -0.92, "angle_from_the_leaving_atom": 96}, {"atoms": "Si2–O4", "group": "O", "length_ang": 1.564, "bond_order": 1.16, "charge": -0.93, "hydrogen_bonds_accepted": 1, "angle_from_the_leaving_atom": 90}], "other_changing_bonds": [{"atoms": "O4–H16", "length_ang": 1.208, "bond_order": 0.41}, {"atoms": "O6–H16", "length_ang": 1.202, "bond_order": 0.42}]}, {"point": "intermediate 2", "what": "an intermediate with the bond broken and nothing in its place", "molecules": "SiC₂H₆O + CH₄ + H₃O⁺ + 3 H₂O", "free_energy_at_25_C_kJ_per_mol": {"ωB97M-V": 115.3, "PBE0-D3(BJ)": 113.0, "r²SCAN-D4": 106.2, "LC-ωPBE-D3(BJ)": 124.5, "CCSD(T)": 122.2, "ωB97M-V in C-PCM": 117.1}, "energy_without_thermal_terms_by_ωB97M-V_kJ_per_mol": 68.5, "centre": "Si2", "centre's_charge": 1.7, "centre's_neighbours": [{"atoms": "Si2–C5", "group": "CH₄, which leaves", "length_ang": 3.158, "bond_order": 0, "charge": -0.67}, {"atoms": "Si2–C1", "group": "CH₃", "length_ang": 1.831, "bond_order": 0.89, "charge": -0.93, "angle_from_the_leaving_atom": 95}, {"atoms": "Si2–C3", "group": "CH₃", "length_ang": 1.832, "bond_order": 0.89, "charge": -0.93, "angle_from_the_leaving_atom": 95}, {"atoms": "Si2–O4", "group": "O", "length_ang": 1.556, "bond_order": 1.22, "charge": -0.96, "hydrogen_bonds_accepted": 2, "angle_from_the_leaving_atom": 85}]}, {"point": "held point 1", "what": "No lower saddle was found for this part, in which Si2–O6 forms and H25 moves from O8 to O4. In its place this is the structure relaxed with Si2–O6 held apart, from which DFT falls to the bonded side when it's let go.", "force_left_on_that_bond_eV_per_ang": 0.03, "free_energy_at_25_C_kJ_per_mol": {"ωB97M-V": 124.9, "PBE0-D3(BJ)": 123.9, "r²SCAN-D4": 115.6, "LC-ωPBE-D3(BJ)": 135.8, "CCSD(T)": 131.0, "ωB97M-V in C-PCM": 123.5}, "energy_without_thermal_terms_by_ωB97M-V_kJ_per_mol": 78.0, "centre": "Si2", "centre's_charge": 1.7, "centre's_neighbours": [{"atoms": "Si2–C5", "group": "CH₄, which leaves", "length_ang": 3.946, "bond_order": 0, "charge": -0.67}, {"atoms": "Si2–C1", "group": "CH₃", "length_ang": 1.831, "bond_order": 0.89, "charge": -0.93, "angle_from_the_leaving_atom": 72}, {"atoms": "Si2–C3", "group": "CH₃", "length_ang": 1.832, "bond_order": 0.89, "charge": -0.93, "angle_from_the_leaving_atom": 123}, {"atoms": "Si2–O4", "group": "O", "length_ang": 1.556, "bond_order": 1.23, "charge": -0.97, "hydrogen_bonds_accepted": 2, "angle_from_the_leaving_atom": 79}, {"atoms": "Si2–O6", "group": "OH₂", "length_ang": 3.369, "bond_order": 0, "charge": -0.73, "hydrogen_bonds_accepted": 1, "angle_from_the_leaving_atom": 54}]}, {"point": "the products' complex", "molecules": "SiC₂H₈O₂ + CH₄ + H₃O⁺ + 2 H₂O", "free_energy_at_25_C_kJ_per_mol": {"ωB97M-V": -64.9, "PBE0-D3(BJ)": -64.8, "r²SCAN-D4": -73.8, "LC-ωPBE-D3(BJ)": -62.9, "CCSD(T)": -60.4, "ωB97M-V in C-PCM": -66.5}, "energy_without_thermal_terms_by_ωB97M-V_kJ_per_mol": -117.5, "centre": "Si2", "centre's_charge": 1.73, "centre's_neighbours": [{"atoms": "Si2–C5", "group": "CH₄, which leaves", "length_ang": 4.288, "bond_order": 0, "charge": -0.67}, {"atoms": "Si2–C1", "group": "CH₃", "length_ang": 1.851, "bond_order": 0.83, "charge": -0.93}, {"atoms": "Si2–C3", "group": "CH₃", "length_ang": 1.845, "bond_order": 0.84, "charge": -0.92}, {"atoms": "Si2–O4", "group": "OH", "length_ang": 1.674, "bond_order": 0.71, "charge": -0.87, "hydrogen_bonds_accepted": 1}, {"atoms": "Si2–O6", "group": "OH", "length_ang": 1.674, "bond_order": 0.71, "charge": -0.87, "hydrogen_bonds_accepted": 1}], "imaginary_modes_counted_as_real_per_cm": ["34i"]}], "barrier": {"at_25_C_kJ_per_mol": {"ωB97M-V": 159.4, "PBE0-D3(BJ)": 151.2, "r²SCAN-D4": 144.7, "LC-ωPBE-D3(BJ)": 160.1, "CCSD(T)": 169.7, "ωB97M-V in C-PCM": 159.0}, "range_over_the_methods_kJ_per_mol": 25.0, "that_range_as_percent_of_ωB97M-V's_barrier": 16, "by_ωB97M-V_it_runs": "from the separate reactants to saddle 1", "its_parts_by_ωB97M-V_kJ_per_mol": {"energy_in_a_vacuum": 66.5, "the_continuum": 37.0, "zero_point_energy": 1.0, "thermal_enthalpy": -2.5, "minus_T_times_entropy": 57.3}, "the_same_rise_by_the_structures'_B3LYP-D4_kJ_per_mol": 157.6}, "rates": [{"celsius": 25, "barrier_by_ωB97M-V_kJ_per_mol": 159.4, "log10_of_the_rate_per_second_with_1_mol_per_L_of_etchant": {"ωB97M-V": -15.1, "PBE0-D3(BJ)": -13.7, "r²SCAN-D4": -12.6, "LC-ωPBE-D3(BJ)": -15.3, "CCSD(T)": -16.9, "ωB97M-V in C-PCM": -15.1}, "log10_of_the_dilute_rate_constant_from_the_separate_reactants_by_ωB97M-V_L_per_mol_s": -15.1}, {"celsius": 80, "barrier_by_ωB97M-V_kJ_per_mol": 169.8, "log10_of_the_rate_per_second_with_1_mol_per_L_of_etchant": {"ωB97M-V": -12.2, "PBE0-D3(BJ)": -11.0, "r²SCAN-D4": -10.1, "LC-ωPBE-D3(BJ)": -12.4, "CCSD(T)": -13.8, "ωB97M-V in C-PCM": -12.2}}, {"celsius": 160, "barrier_by_ωB97M-V_kJ_per_mol": 184.8, "log10_of_the_rate_per_second_with_1_mol_per_L_of_etchant": {"ωB97M-V": -9.3, "PBE0-D3(BJ)": -8.3, "r²SCAN-D4": -7.6, "LC-ωPBE-D3(BJ)": -9.4, "CCSD(T)": -10.6, "ωB97M-V in C-PCM": -9.3}}], "another_path": {"mechanism": "direct: no adduct of the new group was found to lie on the path", "points": ["the reactants' complex", {"point": "saddle 3", "what": "Between the two ends of its descents, Si2–O8 forms, Si2–C5 breaks, H21 moves from O9 to O6, H22 moves from O6 to O7 and H24 moves from O7 to C5.", "unstable_mode_per_cm": "1024i", "that_mode_mostly_changes": ["O7–H24", "C5–H24"], "free_energy_at_25_C_kJ_per_mol": {"ωB97M-V": 164.7, "PBE0-D3(BJ)": 155.6, "r²SCAN-D4": 148.9, "LC-ωPBE-D3(BJ)": 164.9, "CCSD(T)": 175.9, "ωB97M-V in C-PCM": 165.6}, "energy_without_thermal_terms_by_ωB97M-V_kJ_per_mol": 108.3, "centre": "Si2", "centre's_charge": 1.64, "centre's_neighbours": [{"atoms": "Si2–C5", "group": "CH₄, which leaves", "length_ang": 2.003, "bond_order": 0.51, "charge": -0.9}, {"atoms": "Si2–C1", "group": "CH₃", "length_ang": 1.845, "bond_order": 0.88, "charge": -0.9, "angle_from_the_leaving_atom": 102}, {"atoms": "Si2–C3", "group": "CH₃", "length_ang": 1.848, "bond_order": 0.85, "charge": -0.92, "angle_from_the_leaving_atom": 110}, {"atoms": "Si2–O4", "group": "OH", "length_ang": 1.646, "bond_order": 0.8, "charge": -0.88, "hydrogen_bonds_accepted": 1, "angle_from_the_leaving_atom": 109}], "other_changing_bonds": [{"atoms": "C5–H24", "length_ang": 1.302, "bond_order": 0.48}, {"atoms": "O7–H24", "length_ang": 1.394, "bond_order": 0.28}]}, "the products' complex"], "barrier_at_25_C_kJ_per_mol": {"ωB97M-V": 164.7, "PBE0-D3(BJ)": 155.6, "r²SCAN-D4": 148.9, "LC-ωPBE-D3(BJ)": 164.9, "CCSD(T)": 175.9, "ωB97M-V in C-PCM": 165.6}}, "net_reaction": {"about": "That bond's reaction with the neutral reagent, between separate molecules in the continuum with no explicit water, each at 1 mol/L but for water, which is pure. Against eight measured equilibria, ωB97M-V's net reactions are 28 kJ/mol (109%) too favourable for the four in which HF replaces a borate's OH, and 6 (47%) off on average for the rest.", "smiles": "C[Si](C)(C)O + O >> C + C[Si](C)(O)O", "free_energy_at_25_C_kJ_per_mol": {"ωB97M-V": -106.1, "PBE0-D3(BJ)": -99.4, "r²SCAN-D4": -109.3, "LC-ωPBE-D3(BJ)": -101.0, "CCSD(T)": -105.1, "ωB97M-V in C-PCM": -112.9}, "energy_without_thermal_terms_by_ωB97M-V_kJ_per_mol": -96.5}, "other_saddles_or_held_points": {"about": "These are the structures' own B3LYP-D4 energies, with no thermal terms, above the reactants' complex. None is on the paths above.", "list": [{"between": ["the reactants' complex", "an adduct"], "is_a_saddle": true, "energy_kJ_per_mol": 55.7, "changing_bonds_ang": ["Si–O 2.43", "O–H 1.04", "O–H 1.52"]}, {"between": ["an adduct", "a side reaction's product"], "is_a_saddle": true, "energy_kJ_per_mol": 55.8, "changing_bonds_ang": ["Si–O 2.42", "O–H 1.03", "O–H 1.52"]}]}, "starts_in_the_search": 9425, "series": ["Si–CH₃, with OH or CH₃ on the centre, in which what changes is the number of CH₃ groups on the centre", "Si(CH₃)₂(OH)–CH₃ with each etchant"], "structures_ang": {"the separate cluster": ["C 0.911 1.222 0.912", "Si -0.200 0.143 -0.131", "C 0.673 -0.459 -1.662", "C -0.860 -1.277 0.886", "O -1.486 1.062 -0.714", "H 0.367 1.624 1.784", "H 1.302 2.073 0.330", "H 1.771 0.643 1.290", "H 1.034 0.386 -2.272", "H 1.545 -1.077 -1.388", "H 0.004 -1.074 -2.286", "H -1.527 -1.919 0.288", "H -0.032 -1.901 1.262", "H -1.428 -0.909 1.757", "H -2.073 1.462 -0.056"], "the reactants' complex": ["C 2.577 1.759 -1.713", "Si 1.481 0.883 -0.490", "C 2.437 0.352 1.019", "O 0.258 1.965 -0.003", "C 0.545 -0.533 -1.248", "O -2.175 -2.658 0.375", "O -3.150 -0.315 -0.734", "O -1.217 -1.014 2.383", "O -1.907 1.053 1.040", "H 3.046 2.648 -1.259", "H 3.385 1.087 -2.051", "H 2.008 2.083 -2.599", "H 2.917 1.215 1.511", "H 3.229 -0.364 0.742", "H 1.775 -0.138 1.752", "H 0.528 2.819 0.369", "H -0.100 -1.025 -0.504", "H -0.088 -0.192 -2.083", "H 1.249 -1.286 -1.639", "H -1.510 -3.132 -0.150", "H -2.842 -1.212 -0.460", "H -2.824 -3.334 0.630", "H -2.807 -0.186 -1.632", "H -2.422 0.587 0.279", "H -1.482 -1.704 1.728", "H -0.252 -1.088 2.462", "H -1.061 1.455 0.631", "H -1.597 0.276 1.643"], "saddle 1": ["C -1.740 -1.743 1.702", "Si -0.505 -0.482 1.171", "C 0.324 0.477 2.511", "O 0.557 -1.208 0.143", "C -1.682 0.789 0.133", "O 2.863 0.201 -0.051", "O -0.068 -1.511 -2.570", "O 0.180 1.144 -3.180", "O 0.682 1.804 -0.638", "H -1.225 -2.512 2.301", "H -2.531 -1.288 2.318", "H -2.205 -2.233 0.832", "H 0.912 -0.210 3.141", "H 1.001 1.245 2.108", "H -0.429 0.971 3.146", "H 1.459 -0.808 0.053", "H -2.146 0.066 -0.552", "H -1.797 1.773 -0.364", "H -2.282 0.950 1.045", "H -0.970 -1.855 -2.656", "H 3.391 0.299 0.757", "H 3.500 0.021 -0.761", "H 0.558 1.630 -1.615", "H 0.106 -1.486 -1.603", "H 0.909 1.247 -3.811", "H 0.081 0.167 -3.050", "H -0.484 1.172 -0.097", "H 1.541 1.380 -0.412"], "intermediate 1": ["C -0.048 1.605 -0.731", "Si -0.909 0.278 -1.639", "C -1.343 0.409 -3.404", "O -1.616 -0.882 -0.832", "C 1.386 -1.365 -1.932", "O -1.300 -1.213 1.619", "O 1.309 -1.891 1.967", "O -1.003 1.353 2.626", "O 1.732 0.755 2.546", "H 0.503 1.197 0.129", "H -0.813 2.308 -0.354", "H 0.636 2.154 -1.396", "H -1.540 -0.582 -3.838", "H -2.262 1.018 -3.478", "H -0.544 0.920 -3.962", "H -1.483 -1.029 0.210", "H 1.161 -0.381 -2.391", "H 0.691 -2.132 -2.298", "H 2.407 -1.596 -2.269", "H -1.285 -0.311 2.018", "H 1.490 -2.437 2.747", "H -0.378 -1.556 1.759", "H 1.368 -1.309 -0.836", "H 0.798 1.049 2.647", "H 2.159 0.966 3.390", "H -1.269 2.052 2.006", "H -1.418 1.590 3.470", "H 1.570 -0.972 2.228"], "saddle 2": ["C 1.858 0.622 0.285", "Si 1.315 0.280 -1.428", "C 2.048 1.187 -2.835", "O 0.375 -0.933 -1.729", "C -1.088 2.067 -1.135", "O -0.820 -2.271 -0.120", "O 0.554 -2.041 2.198", "O -2.886 -0.810 0.649", "O -1.263 0.056 2.664", "H 2.683 -0.073 0.528", "H 1.038 0.442 0.995", "H 2.228 1.653 0.382", "H 3.029 0.729 -3.059", "H 2.219 2.241 -2.568", "H 1.414 1.118 -3.731", "H -0.217 -1.604 -0.918", "H -0.045 2.429 -1.136", "H -1.341 1.616 -2.105", "H -1.724 2.948 -0.966", "H -0.284 -2.274 0.718", "H -1.661 -1.770 0.116", "H 1.477 -1.760 2.087", "H 0.588 -2.806 2.795", "H -0.596 -0.664 2.623", "H -2.423 -0.448 1.447", "H -3.632 -1.324 0.993", "H -1.250 1.345 -0.324", "H -1.597 0.044 3.574"], "intermediate 2": ["C 2.714 0.791 1.473", "Si 1.653 0.637 -0.010", "C 2.302 -0.292 -1.449", "O 0.295 1.391 -0.095", "C -0.079 -1.757 1.106", "O -3.427 0.836 0.321", "O -1.218 -1.603 -2.407", "O -1.463 1.691 1.988", "O -1.669 0.811 -1.548", "H 2.169 1.232 2.319", "H 3.116 -0.196 1.754", "H 3.572 1.439 1.218", "H 2.849 -1.188 -1.115", "H 3.017 0.359 -1.985", "H 1.495 -0.575 -2.140", "H -2.431 0.764 -0.860", "H 0.392 -1.117 1.868", "H -0.259 -2.748 1.547", "H -1.027 -1.308 0.782", "H -3.731 -0.044 0.592", "H -2.807 1.138 1.037", "H -1.506 -0.128 -1.901", "H -0.460 -1.975 -1.927", "H -0.960 -1.630 -3.342", "H -0.763 1.664 1.291", "H -1.535 2.623 2.242", "H 0.583 -1.890 0.235", "H -0.822 1.076 -0.996"], "held point 1": ["C 1.059 -2.619 -0.003", "Si 0.315 -1.435 -1.185", "C 1.222 -1.110 -2.743", "O -1.072 -0.789 -0.905", "C 1.061 0.474 2.187", "O 1.250 1.790 -0.914", "O -2.393 2.020 1.279", "O -1.345 1.720 -1.023", "O -2.488 -0.682 1.438", "H 2.039 -2.232 0.322", "H 0.417 -2.781 0.874", "H 1.239 -3.578 -0.518", "H 2.288 -0.932 -2.523", "H 0.801 -0.254 -3.287", "H 1.160 -2.011 -3.379", "H -1.775 1.941 -0.108", "H 1.228 1.560 2.222", "H 1.921 -0.013 1.705", "H 0.946 0.086 3.209", "H 1.639 2.150 -0.100", "H 1.720 2.233 -1.638", "H -1.951 -0.824 0.619", "H -2.504 1.048 1.464", "H -3.288 2.393 1.267", "H -1.336 0.685 -1.065", "H -0.356 1.934 -0.966", "H 0.150 0.264 1.611", "H -1.947 -1.039 2.159"], "the products' complex": ["C 2.230 1.330 -2.222", "Si 1.230 0.836 -0.745", "C 1.768 1.517 0.883", "O 1.265 -0.829 -0.576", "C -2.019 -1.925 -1.196", "O -0.354 1.338 -0.945", "O -2.099 1.248 1.117", "O -1.067 -0.275 2.810", "O 0.303 -2.015 1.653", "H 2.219 2.424 -2.350", "H 1.826 0.873 -3.140", "H 3.277 1.004 -2.109", "H 1.109 1.164 1.692", "H 1.739 2.618 0.871", "H 2.797 1.201 1.114", "H 1.138 -1.380 -1.364", "H -2.137 -1.312 -0.292", "H -1.595 -1.307 -2.001", "H -1.338 -2.762 -0.982", "H -2.997 -2.317 -1.509", "H -0.793 1.168 -1.793", "H -2.937 0.879 0.795", "H -1.500 1.288 0.325", "H -1.506 0.367 2.092", "H -0.467 0.260 3.360", "H -0.486 -1.010 2.316", "H 0.658 -1.627 0.811", "H -0.263 -2.756 1.382"], "saddle 3": ["C 0.956 2.696 0.422", "Si -0.036 1.149 0.252", "C -0.042 0.069 1.750", "O 0.482 0.382 -1.109", "C -1.875 1.882 -0.055", "O -0.530 -2.092 -1.479", "O -2.491 -0.709 -0.361", "O 2.958 -0.921 -0.472", "O 1.443 -3.183 -0.033", "H 0.626 3.279 1.296", "H 2.015 2.426 0.564", "H 0.874 3.326 -0.477", "H -0.515 0.588 2.599", "H -0.570 -0.880 1.579", "H 1.001 -0.160 2.024", "H 0.117 -0.508 -1.356", "H -1.641 2.503 -0.932", "H -2.965 1.693 -0.149", "H -1.841 2.455 0.886", "H -0.613 -2.534 -2.338", "H 0.142 -2.603 -0.947", "H -1.832 -1.345 -0.759", "H -2.752 -1.082 0.497", "H -2.036 0.595 -0.167", "H 3.592 -1.004 -1.200", "H 2.232 -0.367 -0.827", "H 2.060 -2.416 -0.123", "H 1.240 -3.239 0.913"]}, "run_times": ["search by a learned potential (OrbMol-v2) plus a model of solvation (28 atoms): 724 s on 32 vCPUs (Intel Xeon).", "convergence of saddles, with the descents to their ends, by B3LYP-D4 in C-PCM water, in PySCF, 7 runs (28 atoms): 66 to 761 s each on 8 vCPUs (AMD EPYC, Intel Xeon).", "relaxation of the lowest candidates by B3LYP-D4 in C-PCM water, in PySCF, 4 runs (28 atoms): 312 to 440 s each on 8 vCPUs (AMD EPYC, Intel Xeon).", "vibrations by B3LYP-D4 in C-PCM water, in PySCF, 8 runs (28 atoms): 502 to 779 s each on 16 vCPUs (AMD EPYC, Intel Xeon).", "search by a learned potential (OrbMol-v2) plus a model of solvation, 3 runs (13 to 15 atoms): 20 to 310 s each on 16 vCPUs (AMD EPYC, Intel Xeon).", "relaxation of the lowest candidates by B3LYP-D4 in C-PCM water, in PySCF, 5 runs (3 to 15 atoms): 17 to 119 s each on 4 vCPUs (AMD EPYC).", "vibrations by B3LYP-D4 in C-PCM water, in PySCF, 5 runs (3 to 15 atoms): 7 to 264 s each on 4 vCPUs (AMD EPYC, Intel Xeon).", "search by a learned potential (OrbMol-v2) plus a model of solvation, 2 runs (3 to 5 atoms): 10 to 12 s each on 4 vCPUs (AMD EPYC).", "def2-TZVPD single points in PySCF, in four functionals in SMD water, and in ωB97M-V also in C-PCM and a vacuum, 13 runs (3 to 28 atoms): 18 to 964 s each on 4 vCPUs (AMD EPYC, Intel Xeon)."]}